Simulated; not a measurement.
{"formula": "Sr2YSbO6", "space_group": "P2_1/c", "property": "phonon spectrum", "method": {"name": "harmonic phonons by finite displacements in r²SCAN", "program": "The DFT code for the forces and phonopy 4.13 for the interpolation, with our own scripts for the force constants and sums", "known_error": "In our tests of r²SCAN on insulators without moments, the highest optical frequency at Γ, without any longitudinal shift, was typically 1.3% from the measured one (91 crystals) and the entropy at 298 K 1.2% (62), with nine in ten within about 6 and 4%, but one soft polar mode was 30% too low."}, "notes": ["The force constants are from frozen waves at 8 distinct wavevectors, on a superlattice that is at least 11 Å across.", "The LO–TO splitting is from Born charges and ε∞ found by perturbation theory with r²SCAN.", "The sums over the modes are given whether or not the crystal survives to each temperature, and leave out anharmonicity and thermal expansion.", "An instability between the calculated wavevectors could be missed, as could a weak one to a uniform strain.", "The Debye temperature is that of a Debye spectrum with the same mean frequency, and can lie far from the usual one, which rests on the sound waves.", "The dispersion's lines are in the reciprocal axes of the conventional cell, and run from Γ up to the wave that doubles the primitive cell. A point with * is interpolated, which is least sure for the lowest branches, and can make a real mode imaginary. At ζ = 0 the longitudinal modes have their shift for that direction.", "Wavevectors q are in the reciprocal axes of the conventional cell.", "The values leave out spin–orbit coupling.", "The remaining notes are on the crystal's structure and ground state.", "The gap in r²SCAN is typically 20 to 30% too narrow, by our tests."], "caution": "The crystal's structure or ground state is in some doubt; see the notes after the results.", "structure": {"cell": {"a": 5.814, "b": 5.865, "c": 10.07, "beta": 125.03}, "sites": [["Sr", "4e", 0.2583, 0.0328, 0.7505], ["Y", "2a", 0, 0, 0], ["Sb", "2d", 0.5, 0, 0.5], ["O", "4e", 0.1893, 0.0201, 0.2651], ["O", "4e", 0.2683, 0.7008, 0.039], ["O", "4e", 0.3438, 0.228, 0.0414]], "relaxed_in": "r²SCAN", "starting_structure": "a calculated one from the Materials Project"}, "values": {"has_imaginary_modes": false, "highest_frequency_cm-1": 743, "optical_frequencies_at_gamma_cm-1": [94, 98, 102, 109, 112, 114, 116, 127, 128, 137, 140, 142, 144, 151, 152, 154, 158, 171, 203, 214, 219, 231, 232, 232, 235, 246, 255, 260, 261, 275, 278, 306, 328, 334, 338, 346, 355, 366, 378, 392, 394, 404, 409, 437, 463, 560, 563, 564, 598, 599, 602, 608, 611, 615, 695, 729, 743], "frequencies_at_zone_boundary_cm-1": {"q = (0, 0, 1/2)": [65, 65, 68, 68, 105, 105, 110, 110, 119, 119, 123, 123, 128, 128, 147, 147, 161, 161, 174, 174, 180, 180, 217, 217, 234, 234, 236, 236, 250, 250, 267, 267, 278, 278, 315, 315, 337, 337, 358, 358, 386, 386, 402, 402, 422, 422, 450, 450, 563, 563, 573, 573, 600, 600, 612, 612, 711, 711, 738, 738], "q = (1/2, 0, 0)": [72, 80, 84, 89, 97, 99, 100, 102, 108, 115, 116, 125, 140, 147, 151, 160, 160, 176, 180, 184, 197, 198, 198, 212, 220, 220, 241, 242, 242, 243, 259, 261, 293, 293, 315, 328, 344, 353, 359, 359, 362, 367, 383, 391, 442, 444, 456, 458, 540, 542, 546, 548, 611, 616, 619, 619, 727, 728, 735, 736], "q = (1/2, 1/2, 1/2)": [74, 74, 91, 91, 94, 94, 107, 107, 113, 113, 125, 125, 138, 138, 138, 138, 157, 157, 183, 183, 204, 204, 207, 207, 215, 215, 233, 233, 259, 259, 273, 273, 291, 291, 320, 320, 340, 340, 369, 369, 375, 375, 388, 388, 437, 437, 466, 466, 564, 564, 597, 597, 604, 604, 608, 608, 696, 696, 729, 729], "q = (0, 1/2, 1/2)": [75, 75, 92, 92, 92, 92, 101, 101, 110, 110, 125, 125, 155, 155, 165, 165, 177, 177, 177, 177, 195, 195, 209, 209, 225, 225, 238, 238, 252, 252, 263, 263, 287, 287, 320, 320, 354, 354, 368, 368, 371, 371, 386, 386, 433, 433, 441, 441, 543, 543, 550, 550, 614, 614, 621, 621, 727, 727, 736, 736], "q = (1/2, 0, 1/2)": [83, 83, 85, 85, 99, 99, 102, 102, 112, 112, 129, 129, 133, 133, 151, 151, 163, 163, 180, 180, 185, 185, 208, 208, 221, 221, 236, 236, 256, 256, 270, 270, 280, 280, 326, 326, 345, 345, 356, 356, 366, 366, 389, 389, 443, 443, 461, 461, 542, 542, 573, 573, 604, 604, 615, 615, 722, 722, 733, 733], "q = (1/2, 1/2, 0)": [84, 84, 89, 89, 101, 101, 101, 101, 111, 111, 118, 118, 146, 146, 148, 148, 172, 172, 179, 179, 188, 188, 211, 211, 226, 226, 230, 230, 250, 250, 280, 280, 302, 302, 320, 320, 342, 342, 360, 360, 375, 375, 381, 381, 450, 450, 454, 454, 552, 552, 599, 599, 600, 600, 607, 607, 715, 715, 724, 724], "q = (0, 1/2, 0)": [86, 86, 92, 92, 97, 97, 104, 104, 107, 107, 124, 124, 136, 136, 166, 166, 172, 172, 176, 176, 184, 184, 216, 216, 226, 226, 244, 244, 248, 248, 264, 264, 296, 296, 317, 317, 338, 338, 367, 367, 382, 382, 391, 391, 426, 426, 447, 447, 550, 550, 571, 571, 604, 604, 620, 620, 722, 722, 732, 732]}, "dispersion_cm-1": {"(ζ, 0, 0)": {"ζ = 0": [0, 0, 0, 94, 98, 102, 109, 112, 114, 118, 127, 128, 137, 142, 144, 144, 151, 154, 158, 166, 171, 203, 214, 220, 232, 232, 235, 246, 255, 260, 261, 267, 278, 280, 306, 329, 334, 338, 349, 366, 377, 392, 394, 404, 409, 437, 455, 463, 560, 563, 564, 598, 599, 602, 611, 611, 695, 718, 729, 743], "ζ = 1/4*": [58, 63, 85, 88, 99, 100, 103, 107, 116, 120, 122, 131, 134, 141, 143, 151, 153, 163, 165, 170, 180, 184, 204, 222, 233, 236, 239, 240, 252, 253, 264, 270, 280, 288, 319, 322, 333, 344, 350, 362, 374, 380, 388, 399, 424, 444, 458, 459, 551, 551, 557, 572, 605, 610, 612, 614, 718, 720, 729, 742], "ζ = 1/2": [72, 80, 84, 89, 97, 99, 100, 102, 108, 115, 116, 125, 140, 147, 151, 160, 160, 176, 180, 184, 197, 198, 198, 212, 220, 220, 241, 242, 242, 243, 259, 261, 293, 293, 315, 328, 344, 353, 359, 359, 362, 367, 383, 391, 442, 444, 456, 458, 540, 542, 546, 548, 611, 616, 619, 619, 727, 728, 735, 736]}, "(0, ζ, 0)": {"ζ = 0": [0, 0, 0, 94, 98, 102, 112, 112, 114, 116, 127, 129, 137, 140, 142, 151, 152, 154, 156, 166, 171, 206, 214, 219, 231, 232, 234, 246, 254, 256, 261, 269, 275, 278, 315, 328, 338, 346, 355, 366, 378, 392, 394, 404, 409, 429, 437, 466, 560, 563, 564, 598, 599, 608, 610, 615, 695, 717, 729, 743], "ζ = 1/4*": [51, 54, 79, 94, 99, 102, 110, 110, 115, 116, 120, 130, 133, 138, 151, 153, 156, 162, 165, 172, 176, 197, 214, 220, 226, 234, 238, 243, 253, 258, 260, 273, 275, 295, 314, 322, 339, 345, 356, 369, 376, 384, 399, 404, 406, 431, 442, 458, 556, 557, 563, 587, 601, 607, 614, 618, 710, 718, 727, 742], "ζ = 1/2": [86, 86, 92, 92, 97, 97, 104, 104, 107, 107, 124, 124, 136, 136, 166, 166, 172, 172, 176, 176, 184, 184, 216, 216, 226, 226, 244, 244, 248, 248, 264, 264, 296, 296, 317, 317, 338, 338, 367, 367, 382, 382, 391, 391, 426, 426, 447, 447, 550, 550, 571, 571, 604, 604, 620, 620, 722, 722, 732, 732]}, "(0, 0, ζ)": {"ζ = 0": [0, 0, 0, 94, 98, 102, 109, 112, 114, 122, 127, 128, 137, 142, 144, 151, 151, 154, 158, 161, 171, 203, 214, 220, 231, 232, 235, 246, 255, 260, 261, 267, 275, 286, 306, 328, 334, 338, 355, 366, 378, 392, 394, 404, 409, 437, 443, 463, 560, 563, 564, 599, 599, 602, 611, 615, 695, 717, 729, 743], "ζ = 1/4*": [35, 37, 67, 88, 89, 105, 107, 108, 112, 123, 126, 127, 134, 141, 143, 150, 152, 159, 165, 170, 179, 195, 197, 229, 232, 233, 236, 242, 250, 261, 261, 268, 272, 284, 308, 323, 335, 339, 355, 363, 380, 391, 396, 407, 410, 433, 444, 459, 562, 563, 566, 589, 599, 601, 611, 614, 702, 716, 732, 742], "ζ = 1/2": [65, 65, 68, 68, 105, 105, 110, 110, 119, 119, 123, 123, 128, 128, 147, 147, 161, 161, 174, 174, 180, 180, 217, 217, 234, 234, 236, 236, 250, 250, 267, 267, 278, 278, 315, 315, 337, 337, 358, 358, 386, 386, 402, 402, 422, 422, 450, 450, 563, 563, 573, 573, 600, 600, 612, 612, 711, 711, 738, 738]}}, "density_of_states": {"bin_width_cm-1": 40, "percent_of_modes": [0, 3, 14, 10, 10, 9, 8, 5, 7, 8, 2, 5, 0, 4, 3, 6, 0, 2, 5]}, "mean_frequency_cm-1": 312, "mean_frequency_by_element_cm-1": {"Sr": 129, "Y": 211, "Sb": 249, "O": 401}, "debye_temperature_of_the_mean_frequency_K": 599, "widest_gap_cm-1": 74, "branch_groups": [{"branches": 48, "range_cm-1": [0, 466], "kinetic_energy_percent": {"O": 51, "Sr": 25, "Y": 12, "Sb": 12}}, {"branches": 8, "range_cm-1": [540, 622], "kinetic_energy_percent": {"O": 96}}, {"branches": 4, "range_cm-1": [695, 743], "kinetic_energy_percent": {"O": 96}}], "zero_point_energy_meV_per_atom": 58.1, "vibrational_free_energy_meV_per_atom": {"50 K": 58, "100 K": 56, "200 K": 45, "298 K": 25, "600 K": -71, "1000 K": -256}, "vibrational_entropy_J_per_K_mol_atoms": {"50 K": 1.6, "100 K": 6.1, "200 K": 15.2, "298 K": 22.6, "600 K": 38.0, "1000 K": 50.3}, "isochoric_heat_capacity_J_per_K_mol_atoms": {"50 K": 3.8, "100 K": 9.6, "200 K": 16.7, "298 K": 20.1, "600 K": 23.5, "1000 K": 24.4}, "isochoric_specific_heat_at_298_K_J_per_g_K": 0.417, "mean_on_site_force_constant_N_per_m": {"Sr": 105, "Y": 273, "Sb": 592, "O": 184}, "rms_displacement_along_one_axis_at_298_K_Å": {"Sr": 0.086, "Y": 0.061, "Sb": 0.052, "O": 0.089}, "rms_displacement_along_one_axis_at_0_K_Å": {"Sr": 0.041, "Y": 0.033, "Sb": 0.028, "O": 0.059}, "rms_displacement_by_axis_at_298_K_Å": {"Sr": {"a": 0.084, "b": 0.088, "c": 0.085}, "Y": {"a": 0.061, "b": 0.061, "c": 0.061}, "Sb": {"a": 0.052, "b": 0.052, "c": 0.052}, "O": {"a": 0.087, "b": 0.091, "c": 0.089}}}, "ground_state": {"method": "r²SCAN", "program": "dft", "energy_above_hull_meV_per_atom": 0, "magnetic_order": "none"}, "notes_on_the_results": {"notes": ["The optical frequencies at Γ are without the shift of the longitudinal modes, which takes none above the highest.", "The zone's boundary is listed only where a wave doubles the cell. The softest mode there has 43% of its kinetic energy on Sr, 20% on Sb, 19% on Y and 19% on O.", "The remaining notes are on the crystal's structure and ground state.", "Learned potentials relaxed some other structures of this formula and put them higher, and DFT didn't calculate them, so one may still be lower."]}, "run_times": {"this_property": ["r²SCAN single point, 37 runs (20 atoms, 32 k-points): 17 to 23 s each on 4 vCPUs (AMD EPYC), summing to 13 min.", "r²SCAN single point, 108 runs (40 atoms, 16 k-points): 11 to 26 s each on 16 vCPUs (AMD EPYC), summing to 31 min.", "r²SCAN DFPT permittivity and Born charges with their ground state (20 atoms, 36 k-points, further k-points of its own for the field's response): 15 s on 16 vCPUs (AMD EPYC).", "phonopy, phonon spectrum and thermal properties from given force constants (20 atoms): 15 s on 4 vCPUs (Intel Xeon).", "phonopy, phonon density of states from given force constants (20 atoms): 5 s on 4 vCPUs (Intel Xeon).", "phonopy, phonon dispersion from given force constants (20 atoms): 2 s on 4 vCPUs (Intel Xeon).", "Together these used 9.2 vCPU-hours."]}}